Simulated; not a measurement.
{"formula": "TiVGeN", "space_group": "P-3m1", "property": "orbital make-up of the electronic states", "method": {"name": "r²SCAN, with Löwdin's projections of the states", "program": "our DFT code", "known_error": "In our tests on 61 crystals, our DFT code and VASP agreed within 0.05 eV on a centre and 1 point on a share nine times in ten, but another choice of orbitals often changes a share by 10 to 60% of itself, and typically moves a centre by 0.1 eV, or by 0.3 for an early metal's d and 0.7 for a metal's p."}, "notes": ["Our DFT code projects the states on free atoms' orbitals, made orthogonal by Löwdin's method, and our own script averages over energy, so counts and shares are approximate.", "A shell's centre is the mean energy of the middle 80% of its filled states, over all its element's atoms, and its marks are the means around their 10% and 90% points. Its count includes its share of the bonds, so a formally empty shell has one too.", "What a shell has below the lowest energy that is counted, as in the 2s bands of N, O and F, is left out, so its count can be short.", "Energies are from the Fermi level, and states are counted down to −12 eV, or −17 for Ge 4s. A shell may have gaps between its marks, so its centre is a mean and needn't be a level. Weight in a distant band can pull a mark far out, and the centre too.", "Densities of states are of both spins, and are converged to about 5%, except beside narrow peaks and in dips. Those at the Fermi level are averaged over about 0.1 eV, so beside a steep edge they take in its tail.", "The rest of the states lies in shells that aren't named, such as most elements' outer s, or in no orbital, as between the atoms. Most metals' empty p shells aren't projected on, so their neighbours' counts and shares take in part of that weight."], "caution": "The crystal's structure or ground state is in some doubt; see the notes after the results.", "structure": {"cell": {"a": 3.025, "c": 12.403}, "sites": [["Ti", "2d", "1/3", "2/3", 0.0922], ["V", "2d", "1/3", "2/3", 0.4177], ["Ge", "2d", "1/3", "2/3", 0.7414], ["N", "1a", 0, 0, 0], ["N", "1b", 0, 0, 0.5]], "relaxed_in": "r²SCAN", "starting_structure": "a calculated one from the Open Quantum Materials Database"}, "values": {"filled_shells": {"Ti 3d": {"electrons_per_atom": 2.8, "centre_eV": -2.93, "lower_mark_eV": -6.5, "upper_mark_eV": -0.4}, "V 3d": {"electrons_per_atom": 3.8, "centre_eV": -2.75, "lower_mark_eV": -6.7, "upper_mark_eV": -0.5}, "Ge 4s": {"electrons_per_atom": 1.5, "centre_eV": -9.19, "lower_mark_eV": -11.8, "upper_mark_eV": -5.0}, "Ge 4p": {"electrons_per_atom": 2.9, "centre_eV": -3.77, "lower_mark_eV": -8.2, "upper_mark_eV": -1.5}, "N 2p": {"electrons_per_atom": 4.1, "centre_eV": -6.09, "lower_mark_eV": -7.3, "upper_mark_eV": -4.6}}, "states_at_the_fermi_level_per_eV_per_atom": 0.6, "mean_states_per_eV_per_atom_in_ranges_from_the_fermi_level": {"−1.5 to 0 eV": 0.46, "−0.3 to 0 eV": 0.47, "0 to 0.3 eV": 0.77, "0 to 1.5 eV": 0.8}, "shares_at_the_fermi_level_percent": {"V 3d": 46, "Ti 3d": 39, "Ge 4p": 8, "N 2p": 3, "Ge 4s": 1, "the rest": 3}, "states_at_the_fermi_level_per_eV_per_atom_of_its_element": {"Ti 3d": 0.93, "V 3d": 1.09, "Ge 4s": 0.027, "Ge 4p": 0.19, "N 2p": 0.083}}, "ground_state": {"method": "r²SCAN", "program": "our DFT code", "energy_above_hull_meV_per_atom": 95, "magnetic_order": "antiferromagnetic"}, "notes_on_the_results": {"notes": ["Within 1.5 eV of the Fermi level the density of states, per eV and atom and averaged over about 0.1 eV, is highest (1.07) at +1.35 eV. Within 1.5 eV of the Fermi level it is lowest (0.37) at the lower end of that range.", "The remaining notes are on the crystal's structure and ground state.", "DFT often gives a metal weak moments that the real one lacks, so this one's may not be real."]}, "run_times": {"this_property": ["Our DFT code, r²SCAN single point with density of states, 2 runs (8 atoms, 507 k-points, 3,750-point k-mesh for the density of states, spin-polarised): 42 to 62 s each on 16 vCPUs (AMD EPYC)."]}}